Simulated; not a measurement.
{"formula": "Mn(PO4)(OH)", "space_group": "P-1", "property": "magnetic ordering temperature, exchange couplings and magnons", "method": {"name": "r²SCAN+U (U = 1.7 eV on Mn) fit to collinear orders' energies, with a classical Monte Carlo", "program": "The DFT code and UppASD 6.0.2", "known_error": "On oxides and fluorides with a U it was mostly too low, and came within a quarter of the measured ordering temperature for 7 of 9 in our first test but only 1 of 11 in a second, where it gave 0.1 to 2 times the measured one, and it was far too high for a ferromagnetic iodide."}, "notes": ["The couplings are from the energies of collinear orders, with the relaxed crystal held. 27 runs were made, in cells of up to 32 atoms. The k-meshes have 32 to 72 points.", "The Curie–Weiss temperature is much rougher than an ordering temperature, and can have the wrong sign where couplings compete.", "A coupling's neighbours are the number of such pairs that an atom of its first site has, on average.", "With the same couplings, quantum spins S would have mean-field and Curie–Weiss temperatures (S + 1)/S times as large as these classical ones.", "With a U the couplings and magnons may still be too strong. Classical spins order too low, which can hide that in the temperature.", "An element's sites are numbered as they come in the structure.", "The remaining notes are on the crystal's structure and ground state.", "In our tests on oxides, the gap in r²SCAN with a U missed measured ones by 0.5 eV on average, and was about as often too wide as too narrow.", "r²SCAN+U can choose the wrong magnetic order, or give one to a crystal that really has none."], "values": {"curie_temperature_K": 28, "mean_field_temperature_K": 38, "curie_weiss_temperature_K": 38, "model_keeps_the_order": true, "magnon_bandwidth_meV": 14, "spin_wave_stiffness_meV_Å2": 26, "exchange_stiffness_pJ_per_m": 0.38, "mean_spins_with_what_they_induce_μB": {"Mn1": 3.0, "Mn2": 3.0}, "chief_couplings": [{"pair": "Mn1–Mn2", "distance_Å": 3.51, "neighbours": 2, "J_meV": 1.25}, {"pair": "Mn1–Mn2", "distance_Å": 5.26, "neighbours": 2, "J_meV": 1.95}, {"pair": "Mn1–Mn2", "distance_Å": 5.31, "neighbours": 2, "J_meV": 1.29}, {"pair": "Mn1–Mn2", "distance_Å": 5.82, "neighbours": 2, "J_meV": 0.84}, {"pair": "Mn1–Mn1", "distance_Å": 5.09, "neighbours": 2, "J_meV": -0.62}, {"pair": "Mn1–Mn1", "distance_Å": 5.09, "neighbours": 2, "J_meV": -0.2}, {"pair": "Mn1–Mn1", "distance_Å": 7.02, "neighbours": 2, "J_meV": 0.41}, {"pair": "Mn1–Mn1", "distance_Å": 7.09, "neighbours": 2, "J_meV": 0.12}, {"pair": "Mn2–Mn2", "distance_Å": 5.09, "neighbours": 2, "J_meV": -0.83}, {"pair": "Mn2–Mn2", "distance_Å": 5.09, "neighbours": 2, "J_meV": -0.25}, {"pair": "Mn2–Mn2", "distance_Å": 7.02, "neighbours": 2, "J_meV": 0.43}]}, "structure": {"cell": {"a": 5.094, "b": 5.094, "c": 7.023, "alpha": 106.29, "beta": 107.32, "gamma": 100.7}, "sites": [["Mn", "1a", 0, 0, 0], ["Mn", "1b", 0, 0, 0.5], ["H", "2i", 0.3102, 0.9294, 0.3028], ["P", "2i", 0.3231, 0.6742, 0.7553], ["O", "2i", 0.1096, 0.6876, 0.8689], ["O", "2i", 0.1032, 0.9103, 0.2547], ["O", "2i", 0.2461, 0.3721, 0.5935], ["O", "2i", 0.3193, 0.8931, 0.6383], ["O", "2i", 0.3694, 0.2467, 0.0848]], "relaxed_in": "r²SCAN+U (U = 1.7 eV on Mn)", "starting_structure": "a calculated one from the Alexandria database"}, "ground_state": {"method": "r²SCAN+U", "program": "dft", "energy_above_hull_meV_per_atom": 9, "magnetic_order": "ferromagnetic"}, "notes_on_the_results": {"notes": ["They are fitted to E = −Σ J e·e over pairs of unit vectors, so a positive J favours parallel spins. There are 16 couplings, out to 7.3 Å, which take in those of longer bonds. Of the couplings, 5 are too small to tell from none, and taken as none. The fit has no separate term for 2 bonds within that reach, the shortest at 6.95 Å, so their couplings are either missing or taken in by others. The fit misses the energies by 0.07 meV per spin, where those energies span 11 meV per spin.", "All of one atom's couplings add up to: Mn1 +10.1, Mn2 +9.36 meV.", "In the model this order is stable against every small turn, so no spiral, canting or other order lies lower.", "The magnons are from linear spin-wave theory without anisotropy. Their stiffness is the geometric mean of three principal values that run from 14 to 52 meV Å².", "The remaining notes are on the crystal's structure and ground state.", "The gap depends on the magnetic order: on the k-points of the final runs in r²SCAN+U, an order with opposed spins at +1.1 meV per Mn has a gap about 0.3 eV wider than the given order's."]}, "run_times": {"this_property": ["r²SCAN+U single point, 27 runs (spin-polarised): from 5 s (16 atoms, 72 k-points) to 22 s (32 atoms, 36 k-points) on 16 vCPUs, summing to 5.9 min.", "UppASD, classical Heisenberg Monte Carlo temperature scan with the model's ground state and spin waves (2 spins and 15 couplings per cell, supercells of some thousands of spins): 18 s on 16 vCPUs (AMD EPYC).", "Together these used 99 vCPU-minutes."]}}